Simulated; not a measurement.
{"formula": "DyNbO4", "space_group": "I4_1/a", "property": "point defect", "of": {"defect": "Dy on Nb's site"}, "method": {"name": "HSE06 supercell at one k-point, with the atoms held where r²SCAN left them after a search in PBEsol, and corrected for its size, with the 4f electrons of Dy held in the core, as many as Dy³⁺ has", "program": "VASP 6.6.1, with our DFT code for the band gap and the permittivities, and pydefect 0.10.1 for the correction", "known_error": "This sort of defect wasn't checked systematically, but donors' levels deeper than 0.1 eV were 0.3 eV from measured ones on average, and anion vacancies' 0.5 eV; any level at which the 4f shell of Dy gains or loses an electron is missing, and so is any charge that needs one; it binds localised holes less deeply than our study in r²SCAN, by up to 2 eV in the widest gaps."}, "notes": ["Charges from +4 to −2 were calculated, in a supercell of 60 atoms whose images lie 9.9 Å apart. There, at one mean-value k-point, away from Γ, VASP relaxed 22 defect structures with PBEsol, and then, with r²SCAN, the best at each charge that the defect held. A relaxation stops, often at its first step in the second functional, once it is predicted to gain under 4 meV more in the first or 8 meV in the second, and that gain is counted. One that runs out of steps may have up to 50 meV left. The size correction (after Kumagai and Oba) uses a static permittivity of 14 to 21 by axis.", "This Dy has no valence electron left to give once the defect's charge is −2, so at +2 the further holes are on the host's atoms. Only the nearest neighbours are listed, so longer bonds may be left out.", "The remaining notes are on the crystal's structure and ground state.", "Dy is calculated as trivalent, with its 4f electrons held in the core, so their moment and levels are left out. Its PAW file is pslibrary's, regenerated with an added f projector that was set by agreement with VASP.", "The gap in r²SCAN is usually too narrow, but the 4f levels that are left out, above all Pr's and Tb's, can really lie inside a wide gap, and make the real one narrower still."], "caution": "Some of these results are doubtful; see the notes after them.", "values": {"host_band_gap_eV": 5.46, "stable_charges": [3, 2, -2], "transition_levels": [{"charges": "+3/+2", "above_valence_band_eV": 0.3, "below_conduction_band_eV": 5.16}, {"charges": "+2/-2", "above_valence_band_eV": 1.25, "below_conduction_band_eV": 4.21}]}, "structure": {"origin_choice": 2, "cell": {"a": 5.191, "c": 10.965}, "sites": [["Dy", "4a", 0, 0.25, 0.125], ["Nb", "4b", 0, 0.25, 0.625], ["O", "16f", 0.1778, 0.0003, 0.2852]], "relaxed_in": "r²SCAN", "starting_structure": "a calculated one from the Materials Project"}, "ground_state": {"method": "r²SCAN", "program": "our DFT code", "energy_above_hull_meV_per_atom": 0, "magnetic_order_without_4f_moments": "none"}, "notes_on_the_results": {"notes": ["VASP then ran HSE06 on eight of the defect's structures and on the perfect cell, with the atoms held. Those are the states that were stable in r²SCAN or might become so, and the hybrid hasn't tested any other charge. The valence-band top is the perfect cell's highest level, moved by r²SCAN's step from its k-point to the true top, and the gap of 5.5 eV is HSE06's by our DFT code. The 4f electrons of Dy are held in the core, so any band edge, level or trapping that they would bring is left out.", "As the Fermi level rises through the gap, the defect's charge goes from +3 to +2, then −2. (+3/+2) lies 0.30 eV above the valence-band top and 5.16 eV below the conduction-band bottom. (+2/−2) lies 1.25 eV above the valence-band top and 4.21 eV below the conduction-band bottom. It takes more than one electron at once (negative U), and there the charge +1 lies 0.37 eV higher, 0 lies 0.13 eV higher and −1 lies 0.17 eV higher.", "Counting from the valence-band top, the study from r²SCAN's energies, in the same gap, has (+4/+3) at 0.15 eV; (+3/+2) at 0.53 eV; (+2/−1) at 1.10 eV; (−1/−2) at 1.30 eV. That study's energy at a charge of −1 isn't plain r²SCAN's, whose self-interaction tends to spread a carrier. The trapped hole's energy is taken from its orbital, as calculated in the same structure without that carrier.", "At a charge of −2, it has 6 O at 2.15 to 2.62 Å, where Nb had 6 O at 1.87 to 2.75 Å. At a charge of +2, it has 7 O at 2.13 to 2.55 Å, where Nb had 4 O at 1.87 Å, and lies 0.3 Å off the site, and one O atom has moved 1.1 Å off its site, and two O have formed a bond of 1.49 Å. At a charge of +3, with one unpaired electron and 82% of the atoms' spin on three O, it has 7 O at 2.13 to 2.47 Å, where Nb had 4 O at 1.87 Å, and lies 0.4 Å off the site, and one O atom has moved 1.4 Å off its site, and two O have formed a bond of 1.40 Å.", "At a charge of +3, HSE06 leaves a force of 1.9 eV/Å, net of any in the perfect cell, on an atom, so that state might gain up to some tenths of an eV by relaxing. With self-interaction taken out, the study in r²SCAN traps a hole 1.30 eV from the valence-band top, at a charge of −1. Methods can differ by half an eV or more on such a carrier, even on one structure.", "That near the valence-band top, and at so high a charge, (+3/+2) may not lie in the gap at all, given the error of the correction for the cell's size.", "In the study in r²SCAN, the last hole at a charge of +3 is bound hardly more deeply, if at all, than one that traps itself in the perfect crystal, which gains 0.39 eV with its self-interaction avoided. So it may belong or pass to the host, and that charge may not be stable. In such a compound of Nb, HSE06's gap may be too wide as well as too narrow, and the levels' depths err with it.", "Another form of this crystal is 3 meV per atom lower, so this one may be unstable to a distortion that this supercell can't hold."]}, "run_times": {"this_property": ["Our DFT code, r²SCAN single point (12 atoms, 75 k-points): 5 s on 4 vCPUs (Intel Xeon).", "Our DFT code, HSE06 single point with band energies (12 atoms, 32 k-points, bands at 3 k-points): 28 s on 16 vCPUs (AMD EPYC).", "Our DFT code, r²SCAN single point with band energies (12 atoms, 128 k-points, bands at 4 k-points): 5 s on 4 vCPUs (Intel Xeon).", "Our DFT code, r²SCAN DFPT Γ-point phonons, permittivity and Born charges with their ground state (12 atoms, 75 k-points): 5.8 min on 4 vCPUs (Intel Xeon 6975P-C).", "pydefect, finite-size charge corrections, 36 runs: 1 to 5 s each on 4 vCPUs (AMD EPYC), summing to 95 s.", "Its runs, timed or not, include those on the perfect crystal, and the semilocal search for the defect's structures."]}}